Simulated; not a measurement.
{"formula": "CuTi2O5", "space_group": "C2/c", "property": "lattice thermal conductivity", "of": {"temperature_K": 300}, "method": {"name": "the phonons' Boltzmann equation with three-phonon, four-phonon and isotope scattering but none by spins, and wave-like tunnelling between branches, on forces from r²SCAN", "program": "The DFT code, phono3py 4.13 and FourPhonon 1.3, with our own scripts for the force constants", "known_error": "In our test of r²SCAN near 300 K on 44 crystals that are bonded in three dimensions, it lay typically 13% above single crystals' measured values and 50% above polycrystals', and one in ten was off by a factor of 2. None of those was a metal or a magnet, or held hydrogen."}, "notes": ["The crystal is taken as perfectly ordered, and any mixing of its elements on one kind of site, as in a solid solution, would usually lower the conductivity, and greatly if their masses differ widely.", "The conductivity is a mean over directions, for the perfect lattice as it is at 0 K, whether or not that survives to this temperature.", "The force constants were fitted to the forces in 86 randomly displaced supercells, with Born charges found by perturbation theory with PBEsol+U, on the crystal as relaxed in that, with a U of 7 eV on Cu.", "The forces are those of the antiferromagnetic state that was calculated, at 0 K. Heat that the spins carry is left out, and so is their scattering of phonons. That scattering would lower the lattice's part, above all where the spins are disordered. In our test at 300 K, MnF₂, MnO and MnTe, and NiO and Fe₂O₃ with a U, came out at 0.7 to 1.4 times their measured conductivities, but Cr₂O₃ at 3.4 times.", "The strongest bonds set the cubic forces' share, which says little of a loosely held atom.", "The carriers' medians are weighted by the heat that each mode carries, and that of the free path needn't be the product of the other two. These medians follow whichever modes still carry the heat, so more scattering can raise them.", "Branches are counted from the lowest at each wavevector.", "The phonons' mesh has 630 wavevectors, and a listed mode's share of the heat is that of all its equivalent wavevectors together. The modes nearest Γ also stand for the longer waves that the mesh misses, so their shares, and those of the lowest frequencies, depend on the mesh.", "Tunnelling between branches is in the conductivity, and is left out of the shares of the heat and of the medians.", "An element's sites are numbered in the order in which the structure lists them.", "The heat capacity and the diffusivity too are the vibrations' alone.", "Wavevectors q are in the reciprocal axes of the conventional cell.", "The remaining notes are on the crystal's structure and ground state.", "r²SCAN can choose the wrong magnetic order, or give one to a crystal that really has none."], "caution": "The crystal's structure or ground state is in some doubt; see the notes after the results.", "values": {"conductivity_W_per_m_K": 5.4, "conductivity_by_axis_W_per_m_K": {"a": 5.0, "b": 4.8, "c": 6.9}, "principal_conductivities_W_per_m_K": [4.6, 4.8, 6.9], "isotopically_pure_conductivity_W_per_m_K": 5.5, "conductivity_in_100_nm_grains_W_per_m_K": 4.3, "conductivity_by_axis_within_one_100_nm_grain_W_per_m_K": {"a": 3.9, "b": 3.9, "c": 5.5}, "frequency_below_which_heat_is_carried_in_100_nm_grains_cm-1": {"50%": 102, "90%": 322}, "percent_of_heat_by_the_lowest_three_branches_in_100_nm_grains": 60, "lattice_thermal_diffusivity_mm2_per_s": 1.8, "isochoric_heat_capacity_MJ_per_m3_K": 2.98, "heat_carriers": {"median_free_path_nm": 20, "median_speed_km_per_s": 3.5, "median_lifetime_ps": 5.0, "percent_of_heat_capacity_that_carries_half_the_heat": 0.93}, "frequency_below_which_heat_is_carried_cm-1": {"50%": 81, "90%": 284}, "percent_of_heat_by_frequency_cm-1": {"0 to 50": 20, "50 to 100": 40, "100 to 150": 14, "150 to 200": 8, "200 to 250": 5, "250 to 300": 4, "300 to 350": 2, "350 to 400": 1, "400 to 450": 1, "over 450": 4}, "percent_of_heat_by_branch": {"1": 20, "2": 28, "3": 20, "4": 3, "5": 1, "6": 1, "7 to 48": 26}, "modes_that_carry_the_most_heat": [{"branch": 1, "at": "q = (1/5, 0, 0)", "equivalent_wavevectors": 2, "frequency_cm-1": 24, "speed_km_per_s": 3.5, "lifetime_ps": 78, "percent_of_heat": 2.7}, {"branch": 3, "at": "q = (1/5, 0, −1/7)", "equivalent_wavevectors": 2, "frequency_cm-1": 66, "speed_km_per_s": 7.8, "lifetime_ps": 13, "percent_of_heat": 2.4}, {"branch": 3, "at": "q = (0, 1/9, 0)", "equivalent_wavevectors": 2, "frequency_cm-1": 56, "speed_km_per_s": 7.4, "lifetime_ps": 13, "percent_of_heat": 2.4}, {"branch": 3, "at": "q = (0, 0, 1/7)", "equivalent_wavevectors": 2, "frequency_cm-1": 58, "speed_km_per_s": 7.9, "lifetime_ps": 12, "percent_of_heat": 2.2}, {"branch": 2, "at": "q = (1/5, 1/9, −1/7)", "equivalent_wavevectors": 4, "frequency_cm-1": 50, "speed_km_per_s": 4.5, "lifetime_ps": 16, "percent_of_heat": 1.7}, {"branch": 2, "at": "q = (0, 1/9, 1/7)", "equivalent_wavevectors": 4, "frequency_cm-1": 47, "speed_km_per_s": 4.4, "lifetime_ps": 17, "percent_of_heat": 1.7}, {"branch": 1, "at": "q = (0, 0, 1/7)", "equivalent_wavevectors": 2, "frequency_cm-1": 26, "speed_km_per_s": 3.7, "lifetime_ps": 38, "percent_of_heat": 1.6}, {"branch": 3, "at": "q = (1/5, 1/9, 0)", "equivalent_wavevectors": 4, "frequency_cm-1": 73, "speed_km_per_s": 7.0, "lifetime_ps": 6.3, "percent_of_heat": 1.6}], "heat_capacity_weighted_anharmonic_linewidth_percent_of_frequency": 3.0, "cubic_forces_at_classical_thermal_displacements_percent_of_harmonic": 15, "four_phonon_percent_of_heat_carrying_phonons_scattering": 8, "tunnelling_percent_of_conductivity": 15}, "structure": {"cell": {"a": 10.353, "b": 4.993, "c": 6.898, "beta": 108.91}, "sites": [["Cu", "4a", 0, 0, 0], ["Ti", "8f", 0.1349, 0.4805, 0.2239], ["O", "4e", 0, 0.1934, 0.25], ["O", "8f", 0.0813, 0.3493, 0.9429], ["O", "8f", 0.206, 0.1915, 0.6669]], "relaxed_in": "r²SCAN", "starting_structure": "a calculated one from the Open Quantum Materials Database"}, "ground_state": {"method": "r²SCAN", "program": "dft", "energy_above_hull_meV_per_atom": 62, "magnetic_order": "antiferromagnetic"}, "notes_on_the_results": {"notes": ["The direction of the lowest principal value lies 6° from the normal to b and c.", "The conductivity would be 8% higher without four-phonon scattering, and unchanged in the relaxation-time approximation.", "Our own correction for the longest sound waves, which phono3py's mesh samples poorly, gives 11% of the conductivity.", "The grains' walls are taken to scatter every phonon. The conductivity in grains includes 0.81 W/(m K) of tunnelling, which was calculated again with the walls' scattering added to the modes' widths. The values by axis within one grain include tunnelling.", "Tunnelling isn't calculated again for the mean values without four-phonon scattering and with one isotope of each element, but is held at 0.81 W/(m K).", "By the fitted force constants, the lowest optical mode at Γ is 125 cm⁻¹, moving the atoms mostly along a, with 76% of its kinetic energy on Ti and 24% on O (17% on O3); and the lowest mode of the waves that double the cell, at the zone-boundary point q = (1, 0, 0), is 84 cm⁻¹, moving the atoms mostly along c, with 43% of its kinetic energy on Ti, 37% on Cu and 20% on O (10% on O2). A mode can be low because its atoms are heavy, so these shares needn't show which atom is held most loosely.", "A separate calculation of its harmonic spectrum, by frozen waves, found no imaginary mode at its own wavevectors.", "The remaining notes are on the crystal's structure and ground state.", "Without a U, the gap in r²SCAN of a compound with moments on an open d shell can be several times too narrow."]}, "run_times": {"this_property": ["Drawing of randomly displaced supercells: 2 s on 4 vCPUs (Intel Xeon).", "r²SCAN single point, 90 runs (spin-polarised): from 16 s (48 atoms, 12 k-points) to 69 s (80 atoms, 16 k-points) on 16 vCPUs (AMD EPYC), summing to 51 min.", "PBEsol+U single point, 4 runs (16 atoms, spin-polarised): from 9 s (30 k-points, light settings) to 19 s (72 k-points) on 4 vCPUs (AMD EPYC), summing to 53 s.", "PBEsol+U single point (16 atoms, 240 k-points, spin-polarised): 21 s on 16 vCPUs (AMD EPYC).", "PBEsol+U search for the lowest filling of the orbitals, 2 runs (16 atoms, 15 k-points, spin-polarised, light settings): 7 to 15 s each on 4 vCPUs (AMD EPYC).", "PBEsol+U relaxation (16 atoms, 72 k-points, spin-polarised, 6 steps): 18 s on 16 vCPUs (AMD EPYC).", "PBEsol+U single point with band energies, 2 runs (16 atoms, 240 k-points, spin-polarised): 24 s (bands at 88 k-points) and 26 s (bands at 197 k-points) on 16 vCPUs (AMD EPYC).", "PBEsol+U DFPT permittivity and Born charges with their ground state (16 atoms, 98 k-points, further k-points of its own for the field's response, spin-polarised): 58 s on 16 vCPUs (AMD EPYC).", "phono3py and FourPhonon, phonon Boltzmann transport with three-phonon scattering and randomly sampled four-phonon processes, after a fit of force constants to given forces (16 atoms, 630 three-phonon q-points): 9.1 min on 16 vCPUs (AMD EPYC).", "Together these used 17 vCPU-hours."]}}